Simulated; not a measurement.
{"formula": "Rb2AgNbS4", "space_group": "Fddd", "property": "point defect", "of": {"defect": "Nb vacancy"}, "method": {"name": "DD-RSH-CAM supercell at one k-point, with the atoms held where r²SCAN+rVV10 left them after a search in PBEsol, and corrected for its size", "program": "VASP 6.6.1, with our DFT code for the band gap and the permittivities, and pydefect 0.10.1 for the correction"}, "notes": ["Charges from +3 to −5 were calculated, in a supercell of 48 atoms whose images lie 11.1 Å apart. There, at one mean-value k-point, away from Γ, VASP relaxed 61 defect structures with PBEsol, and then, with r²SCAN+rVV10, the best at each charge that the defect held. A relaxation stops, often at its first step in the second functional, once it is predicted to gain under 4 meV more in the first or 8 meV in the second, and that gain is counted. One that runs out of steps may have up to 50 meV left. The size correction (after Kumagai and Oba) uses a static permittivity of 5.6 to 7.9 by axis.", "At a charge of −3 or above, the vacancy's holes can bond the anions around it in many ways. So further starting structures brought those anions together, or moved one towards the empty site. The most promising new structures, if any, were also relaxed in r²SCAN+rVV10, and count where it finds them clearly lower. A still lower one isn't ruled out.", "Only the nearest neighbours are listed, so longer bonds may be left out.", "The remaining notes are on the crystal's structure and ground state.", "r²SCAN+rVV10 puts Cu's and Ag's filled d levels too high, so such a compound's gap is typically 0.6 to 1.1 eV too narrow, and can close."], "caution": "Some of these results are doubtful; see the notes after them.", "values": {"host_band_gap_eV": 4.22, "stable_charges": [1, -1], "further_charges_may_be_stable": true, "transition_levels": [{"charges": "+1/-1", "above_valence_band_eV": 2.52, "below_conduction_band_eV": 1.7}]}, "structure": {"origin_choice": 2, "cell": {"a": 5.906, "b": 13.459, "c": 23.266}, "sites": [["Rb", "16g", 0.125, 0.125, 0.4443], ["Ag", "8a", 0.125, 0.125, 0.125], ["Nb", "8b", 0.125, 0.125, 0.625], ["S", "32h", 0.0917, 0.2737, 0.9322]], "relaxed_in": "r²SCAN+rVV10", "starting_structure": "a measured one from the Crystallography Open Database"}, "ground_state": {"method": "r²SCAN+rVV10", "program": "our DFT code", "energy_above_hull_meV_per_atom": 0, "magnetic_order": "none"}, "notes_on_the_results": {"notes": ["VASP then ran DD-RSH-CAM on nine of the defect's structures and on the perfect cell, with the atoms held. Those are the states that were stable in r²SCAN or might become so, and the hybrid hasn't tested any other charge. The valence-band top is the perfect cell's highest level, moved by r²SCAN's step from its k-point to the true top, and the gap of 4.2 eV is DD-RSH-CAM's by our DFT code. DD-RSH-CAM's share of exact exchange falls from 100% at short range to 25% at long range, which is the inverse of the crystal's electronic permittivity, and is half way between at 0.4 Å. Where a band edge is made of d levels whose shell isn't full, DD-RSH-CAM's gap can be far too wide: by 1 to 3 eV in the monoxides from MnO to NiO (Liu et al., 2020, J. Phys.: Condens. Matter 32, 015502). In our tests it is 0.7 eV too wide in TiO₂, whose shell is empty, and in LiCoO₂, whose cobalt has no moment, it is 6.5 eV where HSE06 gives 4.2.", "As the Fermi level rises through the gap, the defect's charge goes from +1 to −1. (+1/−1) lies 2.52 eV above the valence-band top and 1.70 eV below the conduction-band bottom. It takes more than one electron at once, but there the charge 0 lies 0.07 eV higher, so near that a negative U isn't shown.", "Counting from the valence-band top, the study from r²SCAN+rVV10's energies, in HSE06's gap of 3.1 eV, has (+1/0) at 1.63 eV; (0/−1) at 1.94 eV. That puts (+1/0) 1.50 eV and (0/−1) 1.20 eV below HSE06's conduction-band bottom.", "At a charge of −1, its 4 nearest S (at first 2.29 Å away) move about 0.3 Å inwards, and 4 atoms have between them formed 2 S–S bonds of 2.12 Å. At a charge of +1, one S atom nearby moves 2.1 Å, and then has 2 S at 2.02 to 2.09 Å, while one other S atom moves 1.4 Å towards the site, and 4 atoms have between them formed 3 S–S bonds of 2.02 to 2.09 Å.", "At a charge of +2, DD-RSH-CAM leaves a force of 0.9 eV/Å, net of any in the perfect cell, on an atom of a localised state that misses being stable by 0.29 eV, so that state might gain up to some tenths of an eV by relaxing.", "The study in r²SCAN has these doubts, which the hybrid hasn't tested. With the Fermi level at the conduction-band bottom, Ag on Nb's site and a distant vacancy of Ag together cost 1.3 eV less, so there this vacancy may turn into such a pair."], "on_the_method": {"known_error": "This sort of defect wasn't checked systematically, but donors' levels deeper than 0.1 eV were 0.4 eV from measured ones on average, and anion vacancies' 0.2 eV."}}, "run_times": {"this_property": ["Our DFT code, r²SCAN DFPT permittivity and Born charges with their ground state (16 atoms, 40 k-points, further k-points of its own for the field's response): 16 s on 16 vCPUs (AMD EPYC).", "Our DFT code, RPA@r²SCAN dielectric matrix at one q-point with its ground state (16 atoms, 3 k-points, 1,929 empty bands, 150 eV screening cutoff): 88 s on 16 vCPUs (AMD EPYC).", "Our DFT code, DD-RSH-CAM single point (16 atoms, 24 k-points): 1.9 min on 16 vCPUs (AMD EPYC).", "Our DFT code, DD-RSH-CAM's screened stand-in single point with band energies (16 atoms, 24 k-points, bands at 2 k-points): 2.1 min on 16 vCPUs (AMD EPYC).", "Our DFT code, r²SCAN single point, 2 runs (16 atoms): 11 s (20 k-points) and 24 s (120 k-points) on 4 vCPUs (AMD EPYC).", "Our DFT code, r²SCAN single point with band energies (16 atoms, 20 k-points, bands at 64 k-points): 11 s on 16 vCPUs (AMD EPYC).", "Our DFT code, r²SCAN single point with band energies (16 atoms, 20 k-points, bands at 20 k-points): 22 s on 4 vCPUs (AMD EPYC).", "Our DFT code, HSE06 single point with band energies (16 atoms, 24 k-points, bands at 2 k-points): 3.4 min on 16 vCPUs (AMD EPYC).", "Our DFT code, r²SCAN single point with band energies (16 atoms, 75 k-points, bands at 4 k-points): 19 s on 4 vCPUs (AMD EPYC).", "Our DFT code, r²SCAN DFPT Γ-point phonons, permittivity and Born charges with their ground state (16 atoms, 40 k-points, further k-points of its own for the field's response): 55 s on 16 vCPUs (AMD EPYC).", "pydefect, finite-size charge corrections, 73 runs: 2 to 4 s each on 4 vCPUs, summing to 3.0 min.", "Its runs, timed or not, include those on the perfect crystal, and the semilocal search for the defect's structures."]}}